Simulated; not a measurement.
{"formula": "LaCoNiSi2", "space_group": "I-4m2", "property": "relaxed structure and formation energy", "method": {"name": "r²SCAN", "program": "dft", "known_error": "On magnetic metals in our tests, it missed measured formation enthalpies by 0.08 eV per atom and volumes by 2% on average. Its competing phases and elements may have used one too. Put on one zero, their energies agreed within 0.13 meV per atom in nine of ten, but about one magnetic run in fifty ended in another state."}, "notes": ["A learned potential took the relaxation's first steps, and DFT finished it. No distortion of lower symmetry was looked for, except any that an order of spins or orbitals brings, so the crystal may be unstable against one.", "The hull is built from a list of measured and predicted phases of these elements, in the same method. Most of those were relaxed by a learned potential and then loosely by DFT, which in a few left the potential's cell as it was.", "In our tests the cohesive energies of 22 transition metals missed by 0.4 eV per atom on average, and a compound carries its elements' errors in proportion.", "The states at the Fermi level are averaged over about 0.1 eV.", "Our list of phases has no other structure of this formula, so none was compared.", "r²SCAN puts the magnetic metals Cr, Fe and Co too low in energy beside many of their compounds, so one that has been made can seem unstable, most of all where that element is among its competing phases. In our tests, the formation energies of CoSb, Co₂P, Zr₂Co, HfCo₂, FeGe, FeSi and Cr₃Si lay about 0.1 to 0.2 eV per atom above measured ones, but those of Pt's alloys with Cr or Fe (CrPt₃, FePt, FePt₃ and Fe₃Pt) lay about as far below.", "r²SCAN can give a metal moments that are too large, or that the real one lacks, and can choose the wrong order."], "values": {"formation_energy_eV_per_atom": -0.729, "energy_above_hull_meV_per_atom": 0, "cohesive_energy_eV_per_atom": 5.26, "band_gap_eV": 0.0, "states_at_fermi_level_per_eV_per_atom": 0.45, "unenhanced_sommerfeld_coefficient_mJ_per_K2_per_mol_of_atoms": 1.06, "density_g_per_cm3": 6.37, "volume_Å3_per_atom": 16.29, "magnetic_order": "ferromagnetic", "kind_of_order_is_decided_in_this_method": true, "net_moment_μB_per_formula_unit": 1.53, "dimensions_of_bonding": 3, "is_polar": false, "nearest_neighbours_Å": {"Co–Si": 2.33, "Ni–Si": 2.33, "La–Si": 3.17}, "neighbours": {"La": "8 Si at 3.17 Å, 4 Co at 3.19 Å and 4 Ni at 3.19 Å [2 more Si at 3.57 Å]", "Co": "4 Si at 2.33 Å, 4 Ni at 2.88 Å and 4 La at 3.19 Å", "Ni": "4 Si at 2.33 Å, 4 Co at 2.88 Å and 4 La at 3.19 Å", "Si": "2 Co at 2.33 Å, 2 Ni at 2.33 Å, 1 Si at 2.65 Å and 4 La at 3.17 Å [1 more La at 3.57 Å]"}, "lowest_mixture_of_other_formulas": [{"formula": "La2CoNi3Si4", "space_group": "P-4m2", "share_of_atoms": 0.5, "formation_energy_eV_per_atom": -0.753, "structure_is_by_analogy": true}, {"formula": "La2Co3NiSi4", "space_group": "P-4m2", "share_of_atoms": 0.5, "formation_energy_eV_per_atom": -0.686, "structure_is_by_analogy": true}], "energy_above_that_mixture_meV_per_atom": -9}, "structure": {"cell": {"a": 4.078, "c": 9.798}, "sites": [["La", "2a", 0, 0, 0], ["Co", "2c", 0, 0.5, 0.25], ["Ni", "2d", 0, 0.5, 0.75], ["Si", "4e", 0, 0, 0.3646]], "relaxed_in": "r²SCAN", "before_relaxation": {"source": "a calculated one from the Alexandria database", "space_group": "I-4m2", "cell": {"a": 4.064, "c": 9.887}, "sites": [["La", "2a", 0, 0, 0], ["Co", "2c", 0, 0.5, 0.25], ["Ni", "2d", 0, 0.5, 0.75], ["Si", "4e", 0, 0, 0.3664]]}}, "notes_on_the_results": {"notes": ["The formation energy is relative to double hcp La, ferromagnetic fcc Co (lower in r²SCAN than its usual form), ferromagnetic fcc Ni and diamond Si.", "The relaxed crystal is itself among the listed phases, one from our own calculations."]}, "run_times": {"relaxation_and_ground_state": ["The learned potential PET-OMat, first guess at the structure, which DFT may not use (5 atoms): 11 s on 4 vCPUs (AMD EPYC).", "r²SCAN single point, 7 runs: from 9 s (5 atoms, 128 k-points, spin-polarised) to 32 s (10 atoms, 256 k-points, spin-polarised, light settings) on 4 vCPUs (AMD EPYC), summing to 2.4 min.", "r²SCAN single point, 4 runs (spin-polarised): from 16 s (10 atoms, 576 k-points) to 34 s (20 atoms, 288 k-points) on 16 vCPUs (AMD EPYC), summing to 84 s.", "r²SCAN relaxation (5 atoms, 512 k-points, spin-polarised, 6 steps): 37 s on 4 vCPUs (AMD EPYC).", "r²SCAN relaxation, 2 runs (spin-polarised): 22 s (10 atoms, 256 k-points, 6 steps) and 54 s (20 atoms, 288 k-points, 5 steps) on 16 vCPUs (AMD EPYC).", "r²SCAN single point with band energies (5 atoms, 1,152 k-points, bands at 284 k-points, spin-polarised): 24 s on 16 vCPUs (AMD EPYC).", "Together these used 62 vCPU-minutes."]}}